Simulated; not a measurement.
{"material": "amorphous SiO₂/largely crystalline HfO₂ with an oxide layer of 75% Rb and 25% Mg", "family": "dipole layers between amorphous silica and largely crystalline hafnia", "design": {"dopant": "Rb", "codopant": "Mg", "share": 25}, "added_cations_1e14_per_cm2": {"Mg": 1.81, "Rb": 5.44}, "method": "Learned potentials made this structure. NEP89 quenched the two films, and PET-MAD relaxed them, and then, with every mass set to 25 u, melted the middle of the stack at 5000 K, held it at 3200 K for 4.5 ps, cooled it to 1400 K in 9 ps and then to 100 K, and relaxed it. r²SCAN at 500 eV (PAW, Γ point, dipole correction) then relaxed it for up to 12 steps, towards 0.12 eV/Å. Atoms tagged 0 stayed where the potentials put them, and those tagged 2 moved as one body. The undoped stacks' and crystalline oxides' values were calculated beforehand in the DFT code, with the same PAW files. A threshold shift is the vacuum step of a blank, which is the same stack with a layer of HfO₂, less this stack's.", "check_against_measurements": "This method missed its check: for six elements, differences between mean shifts were 0.32 V off, where 0.25 was allowed and predicting no change gives 0.44. That supports a large change's direction, and not its size. The other quantities are unchecked. No measured shift was compared for Rb.", "limits": "There is no silicon channel, gate metal or fixed charge, and the layer was put at the interface by hand. The potentials have no explicit long-range electrostatics. PET-MAD's energies favour large dipoles more than r²SCAN's do, so it probably exaggerates differences between layers. The slab's free faces can set its gap. The melt's height is fixed by an assumed volume for each oxide, which the added thickness mostly repeats.", "note": "This is one small glass. Its step scatters from glass to glass by 0.6 to 1.2 V, depending on the layer, so only the mean of many is a prediction. A state's shares are as the DFT code divides it among the atoms, and another division would give other shares.", "zero_of_the_shifts": "The blank only adds HfO₂ to HfO₂, which should shift nothing, yet its vacuum step lies 0.26 ± 0.05 V from that of the stack with no layer, for an unknown cause. So the zero of these shifts is unsure by about that much, and those from the blank were mostly more negative than the measured ones.", "threshold_shift_of_all_cells_V": {"mean": -1.719, "standard_error": 0.12, "cells": 122, "mean_from_the_stack_with_no_layer": -1.463}, "r2SCAN": {"vacuum_step_hafnia_less_silica_eV": 0.547, "slab_gap_eV": 2.924, "highest_filled_state_shares": {"O": 0.94, "Si": 0.0, "Hf": 0.05, "Mg": 0.01, "Rb": 0.0}, "lowest_empty_state_shares": {"O": 0.64, "Si": 0.28, "Hf": 0.01, "Mg": 0.0, "Rb": 0.07}, "threshold_shift_V": -1.546, "largest_force_left_eV_per_angstrom": 0.151, "dopants": {"Mg": {"effective_coordination_number": 3.58, "oxygen_bond_angstrom": 1.987, "share_of_its_oxygens_on_Si": 0.25, "share_of_its_oxygens_on_Hf": 0.75}, "Rb": {"effective_coordination_number": 5.13, "oxygen_bond_angstrom": 2.873, "share_of_its_oxygens_on_Si": 0.81, "share_of_its_oxygens_on_Hf": 0.23}}, "Si_O_Si_bridges": 46, "oxygens_on_one_Si": 5, "O_O_bonds": 0}, "structure_from_the_learned_potentials": {"cell_angstrom": [10.5, 10.5, 29.0], "elements": "O O Si Si Si Si O Si O O O Si O O O O O O O O Si Si Si Si O O O O O O O Si O O O O O O Si O Si O O O Si Si Si Si O O Si Si Si O O O Si O O O O O O Si Si Si O O O O O O Hf O O O Hf O Hf O O Hf Hf O Hf O O O O Hf O Hf Hf O O O O O O O O O O O O O O O O Hf O O Hf Hf O Hf O O O O Hf Hf Hf O Hf Hf Hf Hf O O O O O O Hf O O O O Hf Hf O O Hf O O Mg Rb Rb Rb Rb O O Rb Rb O Mg", "tags": "0100001111100111010100100100001000100110110110111110111110110001001100001121112222212221222111221122212121111112122221121212122112112221121121211111111111111", "positions_angstrom": [[1.488, 1.186, 6.972], [3.71, 1.809, 9.392], [5.208, 3.607, 6.316], [2.001, 6.512, 8.537], [0.108, 1.765, 7.666], [2.524, 10.424, 6.746], [10.434, 2.802, 11.68], [7.088, 0.703, 12.101], [4.168, 4.555, 9.885], [3.584, 3.406, 11.774], [8.633, 1.067, 12.485], [10.142, 4.735, 7.966], [2.964, 9.984, 8.265], [7.189, 7.886, 10.414], [5.232, 9.213, 9.403], [6.254, 2.033, 11.715], [0.076, 7.246, 5.172], [6.476, 0.089, 13.463], [6.92, 10.474, 6.184], [3.894, 10.268, 13.53], [5.449, 0.636, 6.518], [6.545, 5.991, 6.458], [4.37, 5.014, 11.639], [3.738, 6.014, 6.181], [5.057, 3.62, 7.932], [6.694, 4.091, 10.134], [7.717, 6.801, 5.702], [5.443, 2.107, 5.839], [2.614, 6.814, 5.348], [1.752, 9.341, 5.814], [2.184, 7.047, 10.04], [5.653, 4.68, 8.996], [9.348, 0.839, 7.157], [1.266, 7.563, 7.541], [5.19, 8.596, 12.109], [9.539, 5.99, 7.146], [3.376, 6.123, 7.766], [2.548, 8.488, 12.184], [9.286, 2.518, 12.808], [9.103, 8.836, 6.287], [3.85, 9.461, 12.092], [0.058, 1.654, 9.282], [10.342, 3.314, 7.186], [7.223, 10.388, 10.733], [6.685, 3.581, 11.723], [9.23, 7.217, 6.102], [3.288, 3.075, 10.225], [5.18, 0.194, 14.53], [5.298, 6.27, 10.968], [9.614, 4.106, 9.431], [0.19, 3.048, 10.133], [4.172, 0.146, 9.144], [2.091, 6.984, 11.728], [9.986, 2.556, 14.209], [7.104, 7.036, 12.959], [0.649, 6.721, 12.256], [6.226, 7.41, 11.707], [7.96, 9.428, 8.382], [1.737, 3.401, 10.005], [3.62, 10.407, 10.806], [6.523, 4.466, 5.89], [3.907, 4.44, 5.753], [3.986, 0.092, 5.999], [6.823, 9.258, 9.618], [1.427, 7.761, 5.924], [8.323, 10.082, 6.955], [5.633, 4.455, 12.566], [3.172, 5.89, 12.321], [5.176, 6.732, 5.991], [1.083, 5.178, 8.577], [6.45, 5.825, 8.108], [5.37, 0.556, 8.138], [7.455, 1.844, 19.613], [0.677, 5.729, 18.139], [7.561, 4.3, 22.005], [9.173, 0.458, 19.923], [5.757, 9.681, 18.271], [9.334, 5.741, 20.111], [7.561, 8.08, 23.384], [0.566, 6.834, 21.803], [4.061, 4.305, 22.015], [5.812, 5.416, 22.288], [4.059, 8.083, 23.39], [9.382, 8.243, 19.792], [5.811, 0.172, 22.297], [0.561, 4.304, 22.014], [9.311, 1.534, 23.777], [5.756, 3.002, 20.082], [2.31, 1.539, 23.784], [4.061, 2.835, 23.408], [5.811, 1.536, 23.775], [0.54, 7.084, 19.637], [7.641, 7.228, 19.642], [2.409, 2.976, 19.961], [2.311, 9.232, 23.821], [2.311, 3.984, 23.828], [5.751, 5.729, 20.21], [3.936, 0.54, 18.093], [9.307, 3.98, 23.826], [0.564, 9.558, 22.005], [4.053, 1.586, 21.821], [7.609, 8.813, 18.05], [2.31, 6.789, 23.768], [0.677, 8.536, 18.009], [7.56, 1.582, 21.819], [7.425, 3.372, 18.235], [9.256, 4.012, 16.448], [5.82, 8.211, 19.778], [7.456, 5.875, 18.177], [5.83, 4.504, 18.663], [6.616, 1.002, 17.919], [4.049, 6.834, 21.804], [9.524, 9.804, 18.238], [0.563, 8.082, 23.389], [5.813, 9.228, 23.816], [2.311, 0.178, 22.302], [7.561, 9.554, 21.998], [2.313, 8.196, 19.979], [9.178, 0.349, 16.62], [4.059, 9.559, 22.005], [2.34, 9.671, 18.592], [0.561, 2.835, 23.409], [4.096, 1.797, 19.739], [9.312, 6.784, 23.756], [0.584, 1.91, 19.674], [9.311, 5.415, 22.288], [2.311, 5.422, 22.293], [4.076, 7.118, 19.661], [5.751, 0.364, 20.144], [5.814, 3.981, 23.827], [5.487, 9.748, 15.816], [2.408, 0.421, 20.213], [5.809, 6.787, 23.755], [0.563, 1.586, 21.822], [7.561, 2.833, 23.405], [2.343, 5.662, 20.15], [9.308, 2.936, 19.763], [9.31, 9.225, 23.814], [4.216, 3.209, 17.998], [9.307, 4.433, 18.316], [9.312, 0.172, 22.298], [3.992, 8.498, 18.05], [7.559, 6.828, 21.801], [2.341, 4.442, 18.56], [8.152, 3.67, 12.438], [4.08, 5.719, 18.143], [5.052, 1.734, 16.897], [2.389, 2.234, 13.873], [8.127, 8.892, 14.94], [8.97, 6.086, 11.144], [0.552, 9.59, 10.303], [4.869, 1.688, 15.019], [0.796, 0.53, 18.265], [10.27, 5.596, 14.658], [4.907, 7.017, 15.418], [0.73, 3.245, 18.12], [9.452, 2.158, 16.041]]}, "structure_after_r2SCAN": {"cell_angstrom": [10.5, 10.5, 29.0], "elements": "O O Si Si Si Si O Si O O O Si O O O O O O O O Si Si Si Si O O O O O O O Si O O O O O O Si O Si O O O Si Si Si Si O O Si Si Si O O O Si O O O O O O Si Si Si O O O O O O Hf O O O Hf O Hf O O Hf Hf O Hf O O O O Hf O Hf Hf O O O O O O O O O O O O O O O O Hf O O Hf Hf O Hf O O O O Hf Hf Hf O Hf Hf Hf Hf O O O O O O Hf O O O O Hf Hf O O Hf O O Mg Rb Rb Rb Rb O O Rb Rb O Mg", "tags": "0100001111100111010100100100001000100110110110111110111110110001001100001121112222212221222111221122212121111112122221121212122112112221121121211111111111111", "positions_angstrom": [[1.488, 1.186, 6.972], [3.734, 1.82, 9.387], [5.208, 3.607, 6.316], [2.001, 6.512, 8.537], [0.108, 1.765, 7.666], [2.524, 10.424, 6.746], [10.422, 2.734, 11.659], [7.074, 0.77, 12.106], [4.178, 4.546, 9.889], [3.56, 3.406, 11.778], [8.596, 1.15, 12.561], [10.142, 4.735, 7.966], [2.964, 9.984, 8.265], [7.129, 7.887, 10.36], [5.247, 9.257, 9.424], [6.305, 2.093, 11.598], [0.076, 7.246, 5.172], [6.339, 0.212, 13.419], [6.92, 10.474, 6.184], [3.761, 10.39, 13.416], [5.449, 0.636, 6.518], [6.545, 5.991, 6.458], [4.323, 5.021, 11.641], [3.738, 6.014, 6.181], [5.057, 3.62, 7.932], [6.731, 4.169, 10.11], [7.717, 6.801, 5.702], [5.443, 2.107, 5.839], [2.614, 6.814, 5.348], [1.752, 9.341, 5.814], [2.193, 7.05, 10.026], [5.653, 4.68, 8.996], [9.348, 0.839, 7.157], [1.266, 7.563, 7.541], [5.198, 8.623, 12.164], [9.539, 5.99, 7.146], [3.376, 6.123, 7.766], [2.571, 8.476, 12.195], [9.273, 2.609, 12.826], [9.103, 8.836, 6.287], [3.842, 9.484, 12.053], [0.053, 1.628, 9.276], [10.342, 3.314, 7.186], [7.299, 10.374, 10.782], [6.702, 3.647, 11.688], [9.23, 7.217, 6.102], [3.289, 3.065, 10.233], [4.999, 0.431, 14.4], [5.203, 6.321, 10.984], [9.619, 4.08, 9.42], [0.19, 3.019, 10.125], [4.172, 0.146, 9.144], [2.052, 7.007, 11.689], [9.991, 2.781, 14.196], [7.206, 7.003, 12.809], [0.579, 6.857, 12.185], [6.201, 7.422, 11.677], [7.96, 9.428, 8.382], [1.734, 3.38, 9.992], [3.613, 10.404, 10.765], [6.523, 4.466, 5.89], [3.907, 4.44, 5.753], [3.986, 0.092, 5.999], [6.834, 9.295, 9.625], [1.427, 7.761, 5.924], [8.323, 10.082, 6.955], [5.617, 4.477, 12.523], [3.071, 5.859, 12.289], [5.176, 6.732, 5.991], [1.083, 5.178, 8.577], [6.45, 5.825, 8.108], [5.37, 0.556, 8.138], [6.768, 2.402, 19.222], [-0.083, 6.197, 17.715], [6.852, 4.876, 21.579], [8.517, 1.042, 19.54], [5.099, 10.166, 17.883], [8.612, 6.291, 19.689], [6.853, 8.656, 22.958], [-0.143, 7.41, 21.377], [3.352, 4.881, 21.589], [5.103, 5.992, 21.862], [3.35, 8.659, 22.964], [8.718, 8.788, 19.459], [5.103, 0.748, 21.871], [-0.148, 4.88, 21.588], [8.602, 2.11, 23.351], [5.034, 3.567, 19.653], [1.601, 2.115, 23.358], [3.352, 3.411, 22.982], [5.102, 2.112, 23.348], [-0.16, 7.602, 19.225], [6.971, 7.763, 19.252], [1.7, 3.557, 19.528], [1.602, 9.808, 23.395], [1.602, 4.56, 23.401], [5.041, 6.292, 19.776], [3.35, 1.08, 17.654], [8.599, 4.556, 23.4], [-0.145, 10.134, 21.578], [3.345, 2.162, 21.395], [6.976, 9.27, 17.738], [1.601, 7.365, 23.342], [-0.009, 9.049, 17.608], [6.851, 2.158, 21.393], [6.6, 3.87, 17.744], [8.552, 4.36, 16.048], [5.108, 8.738, 19.368], [6.787, 6.391, 17.746], [5.084, 5.061, 18.245], [6.146, 1.4, 17.589], [3.34, 7.41, 21.378], [8.829, 10.324, 17.878], [-0.146, 8.658, 22.963], [5.104, 9.804, 23.39], [1.602, 0.754, 21.876], [6.852, 10.13, 21.572], [1.603, 8.769, 19.588], [8.591, 0.734, 16.193], [3.351, 10.135, 21.578], [1.65, 10.21, 18.19], [-0.148, 3.411, 22.983], [3.396, 2.338, 19.311], [8.604, 7.36, 23.33], [-0.092, 2.455, 19.238], [8.602, 5.991, 21.862], [1.602, 5.998, 21.867], [3.348, 7.662, 19.255], [5.036, 0.949, 19.742], [5.105, 4.557, 23.401], [5.099, 9.966, 15.685], [1.707, 1.005, 19.767], [5.1, 7.363, 23.329], [-0.146, 2.162, 21.396], [6.852, 3.409, 22.979], [1.613, 6.227, 19.702], [8.623, 3.502, 19.212], [8.601, 9.801, 23.388], [3.548, 3.737, 17.535], [8.484, 4.995, 17.828], [8.604, 0.748, 21.871], [3.26, 9.024, 17.646], [6.851, 7.404, 21.374], [1.612, 4.969, 18.11], [8.174, 3.765, 12.376], [3.332, 6.258, 17.712], [4.769, 2.387, 16.603], [2.219, 2.505, 13.962], [7.56, 8.762, 15.038], [9.008, 6.197, 10.848], [0.109, 9.769, 10.994], [4.723, 1.948, 14.772], [0.111, 1.07, 17.827], [9.39, 5.868, 14.174], [3.457, 7.738, 15.187], [0.141, 3.644, 17.534], [9.319, 2.556, 16.028]]}, "run_times": ["melt and quench of 2 cells with the learned potential PET-MAD, 64 runs (157 atoms): 2,213 to 6,063 s each on 4 vCPUs (AMD EPYC, Intel Xeon).", "r²SCAN relaxation, 122 runs (157 atoms): 121 to 1,077 s each on 16 vCPUs (AMD EPYC, Intel Xeon).", "HSE06 single point, 4 runs (157 atoms): 434 to 821 s each on 16 vCPUs (AMD EPYC, Intel Xeon)."]}